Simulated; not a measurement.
{"formula": "GdScO3", "space_group": "Pnma", "property": "a calculation that gave no result", "of": {"calculation": "magnetocrystalline anisotropy", "settings": {"functional": "r2SCAN", "self-consistent": true}}, "method": {"name": "magnetocrystalline anisotropy, for the crystal as relaxed in r²SCAN", "program": "dft"}, "notes": ["The remaining notes are on the crystal's structure and ground state.", "The gap in r²SCAN is typically 20 to 30% too narrow, by our tests.", "r²SCAN can choose the wrong magnetic order, or give one to a crystal that really has none."], "caution": "The crystal's structure or ground state is in some doubt; see the notes after the results.", "structure": {"cell": {"a": 5.749, "b": 7.945, "c": 5.479}, "sites": [["Gd", "4c", 0.0605, 0.25, 0.4819], ["Sc", "4a", 0, 0, 0], ["O", "4c", 0.4497, 0.25, 0.6222], ["O", "8d", 0.1955, 0.5639, 0.6931]], "relaxed_in": "r²SCAN", "starting_structure": "a measured one from the Crystallography Open Database"}, "ground_state": {"method": "r²SCAN", "program": "dft", "energy_above_hull_meV_per_atom": 0, "magnetic_order": "antiferromagnetic"}, "notes_on_the_results": {"notes": ["The anisotropy is not settled, since the spins' response to spin–orbit coupling comes out unstable. An unstable response may be the method's fault, or the calculated collinear order may be no minimum.", "The remaining notes are on the crystal's structure and ground state.", "Learned potentials relaxed some other structures of this formula and put them higher, and DFT didn't calculate them, so one may still be lower."]}, "run_times": {"this_calculation": ["r²SCAN single point with force-theorem magnetic anisotropy, stopped by an error, 3 runs (20 atoms, 54 k-points, spin-polarised): 38 to 96 s each on 16 vCPUs (AMD EPYC), summing to 3.2 min."]}}